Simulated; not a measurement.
{"formula": "MgGeP2", "space_group": "P-4m2", "property": "orbital make-up of the electronic states", "method": {"name": "r²SCAN, with Löwdin's projections of the states", "program": "our DFT code", "known_error": "In our tests on 61 crystals, our DFT code and VASP agreed within 0.05 eV on a centre and 1 point on a share nine times in ten, but another choice of orbitals often changes a share by 10 to 60% of itself, and typically moves a centre by 0.1 eV, or by 0.3 for an early metal's d and 0.7 for a metal's p."}, "notes": ["Our DFT code projects the states on free atoms' orbitals, made orthogonal by Löwdin's method, and our own script averages over energy, so counts and shares are approximate.", "A shell's centre is the mean energy of the middle 80% of its filled states, over all its element's atoms, and its marks are the means around their 10% and 90% points. Its count includes its share of the bonds, so a formally empty shell has one too.", "Energies are from the valence-band top, and states are counted down to −17 eV. A shell may have gaps between its marks, so its centre is a mean and needn't be a level. Weight in a distant band can pull a mark far out, and the centre too.", "The shares of the highest filled and the lowest empty state are means over any states that are degenerate with them. Those within 0.3 eV can differ, since a flatter band nearby can outweigh that state.", "The rest of the states lies in shells that aren't named, such as most elements' outer s, or in no orbital, as between the atoms. Most metals' empty p shells aren't projected on, so their neighbours' counts and shares take in part of that weight."], "structure": {"cell": {"a": 3.85, "c": 5.927}, "sites": [["Mg", "1a", 0, 0, 0], ["Ge", "1c", 0.5, 0.5, 0.5], ["P", "2g", 0, 0.5, 0.2693]], "relaxed_in": "r²SCAN", "starting_structure": "a calculated one from the Materials Project"}, "values": {"filled_shells": {"Ge 4s": {"electrons_per_atom": 1.3, "centre_eV": -9.8, "lower_mark_eV": -12.7, "upper_mark_eV": -6.2}, "Ge 4p": {"electrons_per_atom": 2.4, "centre_eV": null, "lower_mark_eV": null, "upper_mark_eV": -2.5}, "P 3p": {"electrons_per_atom": 4.1, "centre_eV": -2.54, "lower_mark_eV": -5.7, "upper_mark_eV": -0.5}}, "shares_within_0.3_eV_of_the_valence_band_top_percent": {"P 3p": 96, "the rest": 3}, "shares_within_0.3_eV_of_the_conduction_band_bottom_percent": {"P 3p": 37, "Ge 4s": 29, "Ge 4p": 9, "the rest": 25}, "shares_of_the_highest_filled_state_percent": {"P 3p": 97, "the rest": 2}, "shares_of_the_lowest_empty_state_percent": {"P 3p": 36, "Ge 4s": 31, "Ge 4p": 9, "the rest": 24}}, "ground_state": {"method": "r²SCAN", "program": "our DFT code", "energy_above_hull_meV_per_atom": 72, "magnetic_order": "none"}, "notes_on_the_results": {"notes": ["Part of Ge 4p lies far down, among the s bands, which pull its lower mark down to −10.6 eV, and can pull its centre too, which comes out at −5.13 eV, so neither is given as a value.", "The remaining notes are on the crystal's structure and ground state.", "Another structure of this formula, one from the Materials Project in space group I-42d, lies 68 meV per atom below the crystal.", "At its size, the gap in r²SCAN is typically 20 to 40% too narrow, by our tests, and can be under half the real one."]}, "run_times": {"this_property": ["Our DFT code, r²SCAN single point with density of states (4 atoms, 320 k-points, 2,250-point k-mesh for the density of states): 19 s on 4 vCPUs (AMD EPYC)."]}}